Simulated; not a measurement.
{"formula": "YRu3Si7", "space_group": "R-3c", "property": "Bader charges", "method": {"name": "r²SCAN, with Bader's analysis of the density", "program": "our DFT code", "known_error": "In our tests on over 100 crystals, our DFT code's and VASP's mean charges of an element differed by 0.01 e in the median, and by about 0.3 e at most, in perchlorates, where our DFT code's match a calculation with all the electrons."}, "notes": ["Sites are numbered by element in the order of the structure's list, and are given only where an element's atoms differ by 0.05 e or more.", "A Bader charge is not an oxidation state: in a salt it's usually smaller, and in an alloy it also counts how the atoms share the space.", "Our own script averages the atoms' charges, and gives any maximum of the density on a bond between two like atoms of a non-metal or metalloid to those atoms.", "Electrons between the atoms, as in an electride, count as an atom's unless the density has a maximum there."], "values": {"mean_charges_e": {"Y": 1.74, "Ru": -1.13, "Si": 0.23}, "charges_of_unlike_sites_e": {"Si1": 0.28, "Si2": 0.23}, "mean_basin_volumes_Å3": {"Y": 13.8, "Ru": 18.7, "Si": 13.7}}, "structure": {"cell": {"a": 7.611, "c": 19.801}, "sites": [["Y", "6b", 0, 0, 0], ["Ru", "18e", 0.3289, 0, 0.25], ["Si", "6a", 0, 0, 0.25], ["Si", "36f", 0.0073, 0.1983, 0.1387]], "relaxed_in": "r²SCAN", "starting_structure": "a calculated one from the Alexandria database"}, "ground_state": {"method": "r²SCAN", "program": "our DFT code", "energy_above_hull_meV_per_atom": 107, "magnetic_order": "none"}, "run_times": {"this_property": ["Our DFT code, r²SCAN single point with Bader charges (22 atoms, 320 k-points): 19 s on 16 vCPUs (AMD EPYC)."]}}